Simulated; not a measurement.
{"formula": "InGaSeS", "space_group": "P3m1", "property": "refractive index and optical absorption", "method": {"name": "r²SCAN+rVV10 by independent particles, moved to HSE06's gap, without excitons, local fields, phonons or spin–orbit coupling", "program": "dft", "known_error": "In our tests on 54 crystals with direct gaps over 1.2 eV, it missed the refractive index measured below the gap by 3% on average, while Abbe numbers were about a quarter too high, and absorption near the edge was often only half the measured."}, "notes": ["Local fields would lower the index and the absorption most for light polarised perpendicular to its layers. In our tests on four layered semiconductors, that index less the one within the layers was 0.2 to 0.6 too high, so a large birefringence may be half the real one, and a small one many times too small or of the wrong sign.", "The onsets share the error of HSE06's gap. In our tests on 150 semiconductors to which it gave 1 to 4 eV, HSE06 missed the measured gap by 0.3 eV on average, and was up to about 1 eV too narrow in ionic ones."], "caution": "Some of these results are doubtful; see the notes after them.", "structure": {"cell": {"a": 3.798, "c": 8.113}, "sites": [["In", "1a", 0, 0, 0], ["Ga", "1a", 0, 0, 0.322], ["Se", "1b", "1/3", "2/3", 0.8289], ["S", "1c", "2/3", "1/3", 0.4424]], "relaxed_in": "r²SCAN+rVV10", "starting_structure": "a calculated one from the Alexandria database"}, "values": {"refractive_index_at_long_wavelengths": 2.65, "electronic_permittivity": 7.04, "refractive_index_at_589_nm": 2.88, "refractive_index_at_589_nm_by_polarisation": {"across c": 2.83, "along c": 2.96}, "birefringence_at_long_wavelengths": 0.125, "birefringence_at_589_nm": 0.131, "abbe_number": null, "onset_of_direct_absorption_at_1_per_μm_eV": 1.5, "onset_above_band_gap_eV": 0.1, "onset_of_direct_absorption_at_10_per_μm_eV": 2.93, "direct_absorption_at_589_nm_per_μm": 2.6, "efficiency_of_an_ideal_solar_cell_0.5_μm_thick_by_direct_absorption_percent": 27.5}, "ground_state": {"method": "r²SCAN+rVV10", "program": "dft", "energy_above_hull_meV_per_atom": 78, "magnetic_order": "none"}, "notes_on_the_results": {"notes": ["Every transition is moved up by 0.44 eV, which makes the least direct gap 1.40 eV, as in HSE06. That is also its band gap.", "The transition across r²SCAN+rVV10's least direct gap, at A, is allowed: its Kane energy 2|p|²/m is 2.00 eV, as a mean over polarisations (0.00 across c and 6.0 along c).", "Some polarisation reaches 1 per μm at 1.41 eV, and at 2.04 eV all of them do, a spread of 0.63 eV. By axis, it is first reached at 2.04 eV across c and 1.41 eV along c.", "Up to 8 eV, the mean ε₂, smoothed by 0.1 eV, has a peak of 19 at 5.7 eV.", "Light of 589 nm lies above the direct gap, so the index there is the real part of a complex one, which we haven't tested and which can change fast with the wavelength. The mean index rises by 0.1386 from 656 to 486 nm, for an Abbe number of 13.5, which doesn't count, since the crystal absorbs at or near those wavelengths.", "Sunlight (AM1.5G) offers 32.9 mA/cm² above the band gap of 1.40 eV, of which a film 500 nm thick on a mirror, with no reflection at its front, absorbs 27.2. With only the radiative loss of a perfect absorber with that gap, a film's efficiency would be 27.5%.", "The remaining notes are on the crystal's structure and ground state.", "At its size, the gap in r²SCAN+rVV10 is typically 20 to 40% too narrow, by our tests, and can be under half the real one."]}, "run_times": {"this_property": ["HSE06 single point (4 atoms, 196 k-points): 11 s on 16 vCPUs (AMD EPYC).", "r²SCAN+rVV10 single point with independent-particle optics (4 atoms, 405 k-points, 44 bands, k·p interpolation between the k-points): 25 s on 4 vCPUs (AMD EPYC).", "r²SCAN+rVV10 single point with independent-particle optics (4 atoms, 405 k-points, 1 k-point for the optics, 7 empty bands): 14 s on 4 vCPUs (AMD EPYC).", "Together these used 5.5 vCPU-minutes."]}}